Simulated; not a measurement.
{"formula": "La2SnO5", "space_group": "Pbam", "property": "Seebeck coefficient against doping and temperature", "of": {"carriers": "electrons"}, "method": {"name": "Boltzmann equation at a constant relaxation time, on HSE06's bands with spin–orbit coupling, as our own script fitted them to its levels and r²SCAN's", "program": "The DFT code and BoltzTraP2 26.3.1", "known_error": "In our only tests with gaps over 1 eV in r²SCAN, on three oxides and TiCoSb, whose gaps reach 2.2 eV, it fell short of all 14 measured coefficients, typically by a third. Our checks add no k-points between the lines that a note describes, so a value can occasionally be off by several times what they show, above all where many bands cross near an edge, as in a supercell."}, "notes": ["Each mass is that of one parabolic band with as many electrons and the same conductivity or Seebeck coefficient.", "The values without an axis are for grains of all orientations side by side.", "While one sign of carrier conducts, the coefficient depends on how the relaxation time changes with energy, and not on its length. The second set of values has scattering in proportion to the density of states, which in doped crystals missed measurements by more, nearly always falling short, and sometimes had the wrong sign.", "Doping only moves the Fermi level in the static crystal's bands, which is crude at 10²¹ per cm³. Phonon drag and polarons are left out, and whether the crystal can be so doped or so heated isn't calculated.", "The remaining notes are on the crystal's structure and ground state.", "The gap in r²SCAN is typically 20 to 30% too narrow, by our tests."], "caution": "Some of these results are doubtful; see the notes after them.", "values": {"net_doping_per_cm3": [1e+18, 1e+19, 1e+20, 1e+21], "seebeck_coefficient_microvolt_per_K": {"300 K": [-380, -192, -60, null], "600 K": [-475, -281, -122, null], "900 K": [-543, -348, -176, null]}, "seebeck_coefficient_with_scattering_by_density_of_states_microvolt_per_K": {"300 K": [-333, -149, -29, null], "600 K": [-418, -225, -59, null], "900 K": [-469, -273, -94, null]}, "seebeck_coefficient_by_axis_microvolt_per_K": {"a": {"300 K": [-378, -190, -58, null], "600 K": [-472, -278, -116, null], "900 K": [-536, -341, -168, null]}, "b": {"300 K": [-379, -191, -59, null], "600 K": [-475, -281, -120, null], "900 K": [-541, -345, -173, null]}, "c": {"300 K": [-380, -192, -62, null], "600 K": [-478, -284, -125, null], "900 K": [-548, -353, -182, null]}}, "conductivity_over_relaxation_time_1e18_per_ohm_m_s": {"300 K": [0.068, 0.67, 6.2, null], "600 K": [0.065, 0.64, 6.0, null], "900 K": [0.061, 0.6, 5.7, null]}, "conductivity_over_relaxation_time_by_axis_1e18_per_ohm_m_s": {"a": {"300 K": [0.052, 0.51, 4.6, null], "600 K": [0.049, 0.48, 4.3, null], "900 K": [0.044, 0.44, 4.0, null]}, "b": {"300 K": [0.063, 0.62, 5.7, null], "600 K": [0.059, 0.59, 5.4, null], "900 K": [0.055, 0.55, 5.1, null]}, "c": {"300 K": [0.09, 0.89, 8.4, null], "600 K": [0.087, 0.86, 8.2, null], "900 K": [0.083, 0.82, 7.9, null]}}, "fermi_level_above_the_conduction_band_bottom_eV": {"300 K": [-0.05, 0.02, 0.18, null], "600 K": [-0.15, -0.03, 0.16, null], "900 K": [-0.29, -0.1, 0.12, null]}, "conductivity_mass_in_electron_masses": {"300 K": [0.41, 0.42, 0.45, null], "600 K": [0.44, 0.44, 0.47, null], "900 K": [0.46, 0.47, 0.5, null]}, "seebeck_mass_in_electron_masses": {"300 K": [0.41, 0.41, 0.44, null], "600 K": [0.43, 0.44, 0.49, null], "900 K": [0.49, 0.5, 0.56, null]}, "highest_power_factor_over_relaxation_time_1e10_W_per_m_K2_s": {"300 K": 3.4, "600 K": 12, "900 K": 24}, "doping_at_that_power_factor_per_cm3": {"300 K": 4e+20, "600 K": 6e+20, "900 K": 6e+20}, "seebeck_coefficient_at_that_power_factor_microvolt_per_K": {"300 K": -40, "600 K": -65, "900 K": -94}, "with_a_coefficient_of_at_least_100_microvolt_per_K": {"highest_power_factor_over_relaxation_time_1e10_W_per_m_K2_s": {"300 K": 2.7, "600 K": 9.8, "900 K": 24}, "doping_at_that_power_factor_per_cm3": {"300 K": 2e+19, "600 K": 2e+20, "900 K": 5e+20}, "seebeck_coefficient_at_that_power_factor_microvolt_per_K": {"300 K": -132, "600 K": -100, "900 K": -100}}, "gap_of_these_bands_eV": 3.77}, "structure": {"cell": {"a": 6.606, "b": 9.72, "c": 3.393}, "sites": [["La", "4g", 0.0582, 0.3322, 0], ["Sn", "2b", 0, 0, 0.5], ["O", "2d", 0, 0.5, 0.5], ["O", "4g", 0.1692, 0.0732, 0], ["O", "4h", 0.1455, 0.8111, 0.5]], "relaxed_in": "r²SCAN", "starting_structure": "a calculated one from the Open Quantum Materials Database"}, "ground_state": {"method": "r²SCAN", "program": "dft", "energy_above_hull_meV_per_atom": 80, "magnetic_order": "none"}, "notes_on_the_results": {"notes": ["The bands are r²SCAN's, corrected by a fit to HSE06's own levels at 39 k-points. Near the edges the fit misses a point that is left out of it by about 2 meV, on average.", "The bands have a gap of 3.77 eV, against a gap of 2.83 eV in r²SCAN with spin–orbit coupling. HSE06 places f bands only roughly, so these results would be unreliable if the narrow f bands of La lay near a band edge, which this calculation doesn't tell.", "Within 0.3 eV of their bottom, the conduction bands have minima at Γ (one valley) and at Γ (one valley, 0.27 eV higher).", "The sums count the calculated bands' states within 1.2 eV of the band edges, with BoltzTraP2's limit on the Fermi function's argument (fd._FD_XMAX) set to 60. For the second set, our script finds the mean squared velocity at each energy in bins of 0.005 meV, on up to eight randomly shifted k-meshes.", "BoltzTraP2 interpolated the bands from 549 k-points that symmetry leaves distinct, and misses further points near the edges by about 1 meV. The crystal's lattice planes lie up to 9.7 Å apart, so each k-point near a band edge was put on a line of 16 across the zone, at right angles to those planes. As a check, the sums were repeated with lines of half as many, and with a Fourier series that is smoother from one line to the next, each time with other random shifts. That changes the given tables of Seebeck coefficients and conductivities by 2% or less, with a coefficient's size taken as at least 86 μV/K and at most 500.", "A null Seebeck coefficient at one doping is where the Fermi level would lie over 0.5 eV beyond the gap, which wasn't calculated.", "The highest power factor is sought among the dopings of 10¹⁷ to 10²¹ per cm³ that give the coefficient the carriers' own sign, and leave the Fermi level within 0.5 eV of the gap. At 300, 600 and 900 K its coefficient is under 100 μV/K in size, so the carriers' own conduction of heat would leave a poor thermoelectric."]}, "run_times": {"this_property": ["r²SCAN+SOC single point with band energies, 4 runs (16 atoms, 48 k-points): from 13 s (bands at 45 k-points) to 37 s (bands at 80 k-points) on 16 vCPUs, summing to 94 s.", "Gaussian-process model of a hybrid's correction to the bands, 3 runs: 1 to 2 s each on 4 vCPUs (Intel Xeon), summing to 4 s.", "HSE06+SOC single point with band energies, 2 runs (16 atoms, 20 k-points, light settings): 2.2 min (bands at 18 k-points) and 2.6 min (bands at 12 k-points) on 16 vCPUs (Intel Xeon).", "r²SCAN+SOC single point with band energies, 4 runs (16 atoms, 48 k-points): from 34 s to 1.7 min (both of those: bands at 108 k-points) on 16 vCPUs (Intel Xeon), summing to 4.3 min.", "BoltzTraP2, band interpolation and Boltzmann transport, 3 runs (16 atoms, 12 bands): from 23 s to 30 s (both of those: 549 irreducible k-points) on 4 vCPUs, summing to 77 s.", "BoltzTraP2, band interpolation and search for valleys (16 atoms, 12 bands, 124 irreducible k-points): 4 s on 4 vCPUs (AMD EPYC).", "Together these used 2.9 vCPU-hours."]}}